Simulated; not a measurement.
{"formula": "Tl4CdV5O15Cl", "space_group": "P4", "property": "electric field gradients and quadrupole couplings", "method": {"name": "r²SCAN", "program": "dft", "known_error": "In our tests on 74 crystals, 83 quadrupole couplings of various elements lay typically 10% from the measured ones, and within 25% four times in five, though small ones can be far off."}, "notes": ["The gradients are for atoms at rest. Vzz is the tensor's principal value of largest size. A coupling is the size of eQVzz/h, for the isotope's tabulated quadrupole moment Q (Stone, IAEA, INDC(NDS)-0833, 2021). A site's number counts its element's sites in the structure's order.", "Spin–orbit coupling is left out, which can move the gradients at and beside Tl. In our tests it moved some heavy elements' by next to nothing, and Bi's in Bi₂Se₃ by over half.", "We haven't compared a gradient at Tl with measurement, so the known error doesn't cover it.", "The remaining notes are on the crystal's structure and ground state.", "In our tests on thirteen oxides of pentavalent V, the gap in r²SCAN was from 13% narrower than the measured one to 30% wider, and more often wider."], "caution": "Some of these results are doubtful; see the notes after them.", "values": {"sites": {"Tl": {"Vzz_1e21_V_per_m2": -8.27, "asymmetry": 0.41}, "Cd": {"Vzz_1e21_V_per_m2": 9.11, "asymmetry": 0.0}, "V1": {"Vzz_1e21_V_per_m2": 1.78, "asymmetry": 0.0, "isotope": "51V", "quadrupole_coupling_size_MHz": 2.24, "highest_NQR_line_MHz": 0.48}, "V2": {"Vzz_1e21_V_per_m2": -2.62, "asymmetry": 0.89, "isotope": "51V", "quadrupole_coupling_size_MHz": 3.29, "highest_NQR_line_MHz": 0.645}, "O1": {"Vzz_1e21_V_per_m2": -0.71, "asymmetry": 0.0, "isotope": "17O", "quadrupole_coupling_size_MHz": 0.439, "highest_NQR_line_MHz": 0.132}, "O2": {"Vzz_1e21_V_per_m2": 3.33, "asymmetry": 0.33, "isotope": "17O", "quadrupole_coupling_size_MHz": 2.06, "highest_NQR_line_MHz": 0.606}, "O3": {"Vzz_1e21_V_per_m2": -2.64, "asymmetry": 0.73, "isotope": "17O", "quadrupole_coupling_size_MHz": 1.64, "highest_NQR_line_MHz": 0.453}, "O4": {"Vzz_1e21_V_per_m2": 1.93, "asymmetry": 0.83, "isotope": "17O", "quadrupole_coupling_size_MHz": 1.2, "highest_NQR_line_MHz": 0.325}, "O5": {"Vzz_1e21_V_per_m2": 3.84, "asymmetry": 0.63, "isotope": "17O", "quadrupole_coupling_size_MHz": 2.38, "highest_NQR_line_MHz": 0.668}, "Cl": {"Vzz_1e21_V_per_m2": 7.58, "asymmetry": 0.0, "Vzz_axis": "along c (towards a neighbouring Cd)", "isotope": "35Cl", "quadrupole_coupling_size_MHz": 15.0, "highest_NQR_line_MHz": 7.48}}}, "structure": {"cell": {"a": 9.127, "c": 5.489}, "sites": [["Tl", "4d", 0.163, 0.3167, 0], ["Cd", "1a", 0, 0, 0.5828], ["V", "1b", 0.5, 0.5, 0.541], ["V", "4d", 0.1431, 0.6199, 0.5216], ["O", "1b", 0.5, 0.5, 0.2533], ["O", "2c", 0, 0.5, 0.6265], ["O", "4d", 0.1168, 0.7874, 0.6409], ["O", "4d", 0.1425, 0.6278, 0.224], ["O", "4d", 0.3092, 0.5516, 0.6317], ["Cl", "1a", 0, 0, 0.1105]], "relaxed_in": "r²SCAN", "starting_structure": "a measured one from the Crystallography Open Database"}, "ground_state": {"method": "r²SCAN", "program": "dft", "energy_above_hull_meV_per_atom": 0, "magnetic_order": "none"}, "notes_on_the_results": {"notes": ["By Löwdin's projections, Cl's p orbital along the axis of Vzz holds 1.84 electrons, and the two across it 1.87 each on average. These counts move charge from anions to cations, so they compare only between sites with like neighbours, and to about 0.03 electron. In our tests an imbalance of under 0.2 electron followed the gradient poorly.", "Where the asymmetry is near 1, Vzz's sign and axis say little."]}, "run_times": {"this_property": ["r²SCAN single point with electric field gradients (26 atoms, 80 k-points): 22 s on 16 vCPUs (AMD EPYC).", "r²SCAN single point (26 atoms, 80 k-points): 26 s on 16 vCPUs (AMD EPYC).", "Together these used 13 vCPU-minutes."]}}